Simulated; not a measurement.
{"title": "NH₂(g) + H* → NH₃(g), at a surface Si atom on H-covered 3C-SiC(001)-2×1", "sort": "abstraction by a radical", "process": "epitaxy on 3C-SiC from the vapour, or its doping, pretreatment or contamination", "equation": "NH₂(g) + H* → NH₃(g)", "surface": "H-covered 3C-SiC(001)-2×1: rows of dimers, eight to a cell, on the face that ends in Si. Each dangling bond bears H. The site is a surface Si atom. In the equation, * marks a group on the surface.", "molecules": ["the amino radical"], "series": [{"series": "abstraction by a radical, as the reaction changes (crystal: 3C-SiC; face: (001)-2×1; cover of the other sites: H; at a surface Si atom)", "what_changes": "the reaction", "here": "NH₂(g) + H* → NH₃(g)"}, {"series": "abstraction by a radical, as the crystal changes (reaction: NH₂(g) + H* → NH₃(g); face: (001)-2×1; cover of the other sites: H)", "what_changes": "the crystal", "here": "3C-SiC, at a surface Si atom"}], "method": {"slab": "The slab has 7 atomic layers, and was built at the bulk's r²SCAN+rVV10 lattice constants. Its lowest two layers are held, as is the underside's ending of H on dimers. The top's reconstruction and cover were chosen, and weren't tested against others. For this record DFT relaxed all but the 48 held atoms of the slab's 144 (Si₆₄C₄₈H₃₂), in a periodic cell of 12.31 by 12.31 Å at 90° (1.52 nm²) that is 25 Å high.", "dft": "Plane-wave PAW DFT in our DFT code, with a cutoff of 510 eV (around which the plane waves fade out), a 2×2 mesh of k-points shifted from Γ by 0.5 and 0.5 of a step, Gaussian smearing of 0.02 eV and a dipole correction. Each gas is one molecule in a box, at the same cutoff. Structures were converged on r²SCAN+rVV10's own forces, to 0.03 eV/Å unless a doubt says otherwise, by our optimiser, in which a learned potential only chooses the next point. Each energy is then a single point with a search for lower electronic states, magnetic ones included. The values in HSE06-D3(BJ), rev-vdW-DF2 and RPBE are such single points on r²SCAN+rVV10's structures, and not those methods' own minima or saddles. RPBE has no dispersion term, so can put a state that dispersion binds, as it does a large adsorbed molecule, far too high.", "search": "Paths were searched with the potential PET-MAD (PET-MAD-S 1.6, learned from r²SCAN without spin), with D3(BJ) added. From 1 choice of reacting atoms it relaxed 103 poses with the bonds half made, tried to climb from 13 of them to saddles, and drove the bonds from 10 other starts, and found 10 paths, repeats included. 2 of the lowest paths were then tried in DFT. The record gives one that runs downhill from the gas if there is one, and otherwise the lowest, preferring those without side reactions. Each saddle has a negative curvature in DFT, and was followed down on both sides. A lower path, or another reaction altogether, may exist. Any barrier between the gas and the path's start wasn't searched for in DFT.", "zero_point_terms": "They are harmonic, from the vibrations of 11 atoms at and around the reacting bonds, with all the others held. Each is for r²SCAN+rVV10's own states, and needn't suit a method whose value is between others."}, "known_errors": ["This sort of step missed our check against measurements. Against 3 measured activation energies for an H atom to take hydrogen from silicon or diamond, with zero-point terms added and the lowest of our mechanisms for each, r²SCAN+rVV10 was off by 0.15 eV on average (131% of their mean size), and too low in each. Most of that error is diamond's, as silicon has almost no barrier.", "In 94 random steps of this kind, a second search with two to four times the tries found a path more than 0.1 eV lower, or one with no barrier, in 6, where barriers averaged 1.0 eV. Six slower ones hadn't ended, and neither search can find a mechanism that wasn't among its routes.", "On our structures, mostly of non-metals, VASP's single points repeated 133 of r²SCAN+rVV10's barriers to 0.008 eV on average (1% of their mean size), and 159 reaction energies to 0.012 eV (1%). A finer k-mesh moved such values by under 0.01 eV on average (under 1%), and by 0.17 eV at most.", "Energies are electronic ones, extrapolated to no smearing, with no zero-point, thermal or entropy terms and no spin–orbit coupling. They hold for this slab and coverage, and the slab's size wasn't varied for this case."], "doubts": ["Some of these results are doubtful; see the notes after them."], "reacting_bonds": {"site_and_mechanism": "the radical bonds to the H atom", "bonds_to_form": ["N145–H143"], "bonds_to_break": ["Si11–H143"]}, "outcome": "One saddle was found on the path.", "values": [{"quantity": "barrier", "definition": "The energy of the saddle less that of the adsorbed complex. The path itself starts 1.76 eV above the latter, and no barrier between those two was calculated.", "eV": {"r²SCAN+rVV10": 1.79, "HSE06-D3(BJ)": 1.87, "rev-vdW-DF2": 1.76, "RPBE": 1.28}, "agreement": "The slab's 3 methods with dispersion span 0.11 eV, or 6% of r²SCAN+rVV10's value.", "zero_point_term_to_add_eV": {"r²SCAN+rVV10": -0.24}}, {"quantity": "saddle's energy from the gas", "definition": "The energy of the saddle less that of the reactants apart. It's negative where the saddle lies below the gas's level.", "eV": {"r²SCAN+rVV10": -0.09, "HSE06-D3(BJ)": -0.08, "rev-vdW-DF2": -0.19, "RPBE": 0.06}, "agreement": "The slab's 3 methods with dispersion agree on the sign, and span 0.11 eV. RPBE, without dispersion, has the opposite sign to r²SCAN+rVV10.", "zero_point_term_to_add_eV": {"r²SCAN+rVV10": 0.03}}, {"quantity": "reverse barrier", "definition": "The energy of the saddle less that of the path's end.", "eV": {"r²SCAN+rVV10": 1.11, "HSE06-D3(BJ)": 1.15, "rev-vdW-DF2": 1.15, "RPBE": 1.25}, "agreement": "The slab's 3 methods with dispersion span 0.04 eV, or 4% of r²SCAN+rVV10's value.", "zero_point_term_to_add_eV": {"r²SCAN+rVV10": -0.17}}, {"quantity": "adsorption energy, with the surface already a radical", "definition": "The energy of the adsorbed complex less that of the reactants apart. In that state the surface already has unpaired spins, so the gas isn't merely adsorbed. Only places near the reacting sites were searched.", "eV": {"r²SCAN+rVV10": -1.88, "HSE06-D3(BJ)": -1.96, "rev-vdW-DF2": -1.96, "RPBE": -1.22}, "agreement": "The slab's 3 methods with dispersion agree on the sign, and span 0.08 eV, or 4% of r²SCAN+rVV10's value. RPBE, without dispersion, has the same sign as r²SCAN+rVV10.", "zero_point_term_to_add_eV": {"r²SCAN+rVV10": 0.27}}, {"quantity": "reaction energy", "definition": "The energy of the products apart less that of the reactants apart. It's negative where the step releases energy. The surface after was relaxed from this path's end, and may not be in its lowest form.", "eV": {"r²SCAN+rVV10": -1.08, "HSE06-D3(BJ)": -1.08, "rev-vdW-DF2": -1.23, "RPBE": -1.22}, "agreement": "The slab's 3 methods with dispersion agree on the sign, and span 0.15 eV, or 14% of r²SCAN+rVV10's value. RPBE, without dispersion, has the same sign as r²SCAN+rVV10.", "zero_point_term_to_add_eV": {"r²SCAN+rVV10": 0.18}}, {"quantity": "reaction energy before anything leaves", "definition": "The energy of the path's end less that of the reactants apart.", "eV": {"r²SCAN+rVV10": -1.21, "HSE06-D3(BJ)": -1.23, "rev-vdW-DF2": -1.35, "RPBE": -1.19}, "agreement": "The slab's 3 methods with dispersion agree on the sign, and span 0.14 eV, or 12% of r²SCAN+rVV10's value. RPBE, without dispersion, has the same sign as r²SCAN+rVV10.", "zero_point_term_to_add_eV": {"r²SCAN+rVV10": 0.2}}, {"quantity": "desorption energy of what leaves", "definition": "The energy of the products apart less that of the path's end. It includes the surface's relaxation afterwards, and no barrier to it was searched for.", "eV": {"r²SCAN+rVV10": 0.12, "HSE06-D3(BJ)": 0.15, "rev-vdW-DF2": 0.12, "RPBE": -0.03}, "agreement": "The slab's 3 methods with dispersion agree on the sign, and span 0.03 eV, or 25% of r²SCAN+rVV10's value.", "zero_point_term_to_add_eV": {"r²SCAN+rVV10": -0.02}}], "rate_constants": {"about": "log₁₀ of rates in s⁻¹ over one saddle at one site, by harmonic transition-state theory. Each takes its method's energies, and r²SCAN+rVV10's quantum vibrations of the atoms that the zero-point terms cover, with those under 50 cm⁻¹ raised to that. The spread is that of the methods with dispersion. It isn't the whole error, since tunnelling, other paths, anharmonic motion and the other atoms' entropy are left out. None is given where a barrier is too low for the theory, or from a molecule that the method binds by under 3kT. They haven't been checked against measurements, and aren't rates of growth or etching.", "tables": [{"of": "From the gas over the saddle. It's for a free site and an ideal gas at 1 Torr, and holds while adsorbed molecules mostly desorb again. None is given where they would mostly fill the site.", "rates": [{"celsius": 1100, "log10_per_second": {"r²SCAN+rVV10": 4.3, "HSE06-D3(BJ)": 4.3, "rev-vdW-DF2": 4.7, "RPBE": 3.8}, "spread_in_decades": 0.4}, {"celsius": 1350, "log10_per_second": {"r²SCAN+rVV10": 4.4, "HSE06-D3(BJ)": 4.4, "rev-vdW-DF2": 4.7, "RPBE": 3.9}, "spread_in_decades": 0.3}, {"celsius": 1600, "log10_per_second": {"r²SCAN+rVV10": 4.5, "HSE06-D3(BJ)": 4.5, "rev-vdW-DF2": 4.8, "RPBE": 4.1}, "spread_in_decades": 0.3}]}, {"of": "From the adsorbed complex over the saddle. The molecule can desorb instead, so this doesn't rank gases by how readily they react.", "rates": [{"celsius": 1100, "log10_per_second": {"r²SCAN+rVV10": 10.0, "HSE06-D3(BJ)": 9.7, "rev-vdW-DF2": 10.1, "RPBE": 11.9}, "spread_in_decades": 0.4}, {"celsius": 1350, "log10_per_second": {"r²SCAN+rVV10": 11.0, "HSE06-D3(BJ)": 10.7, "rev-vdW-DF2": 11.1, "RPBE": 12.6}, "spread_in_decades": 0.4}, {"celsius": 1600, "log10_per_second": {"r²SCAN+rVV10": 11.7, "HSE06-D3(BJ)": 11.5, "rev-vdW-DF2": 11.8, "RPBE": null}, "spread_in_decades": 0.3}]}]}, "notes": ["In the potential, 9 of the 10 paths that were found reached the product with no saddle.", "HSE06-D3(BJ)'s values are less sure, since the program warned of the adsorbed complex (gap may close)."], "states": {"about": "All of these are r²SCAN+rVV10's, unless a key names another method. An atom's number is its place in the cell, and a bonded neighbour is any atom within about 1.3 times the sum of the covalent radii, which at a saddle can be a mere contact. Energies count from the surface before the step, with any arriving gas far away. An imaginary wavenumber is from DFT's curvature along a direction that the optimiser's model gave, so its size is a lower limit. Stiff vibrations are the harmonic ones above 1300 cm⁻¹, of the atoms around the reacting bonds alone. Bader's charges are left out where their basins were doubtful, and on a slab with covalent bonds between like atoms, where their signs can mislead. Löwdin's are on another scale, and are too positive by the electrons that their orbitals miss, as their mean shows. Atoms' moments are Hirshfeld's. A slab's gap and edges are those of the whole thin slab at its k-points, surface states and underside included, so they aren't the material's own. Those points omit Γ, so they can overstate even the slab's gap, and serve only to compare states. Where a molecule has no bound empty level, its LUMO is a state of its box. The dipole is the whole cell's, and is positive where its positive end is on top.", "in_order": [{"state": "the surface before the step", "is": "a minimum", "lengths_Å": {"Si11–H143": 1.49}, "stiff_vibrations_per_cm": [2198, 2203], "bonded_neighbours_Å": {"Si11": "H143 1.49, C23 1.89, C27 1.89, Si12 2.38", "H143": "Si11 1.49"}, "loewdin_charges_e": {"Si11": 0.65, "H143": -0.08, "mean of all atoms": 0.04}, "gap_eV": {"r²SCAN+rVV10": 2.49, "HSE06-D3(BJ)": 3.03}, "band_edges_from_the_vacuum_eV": {"r²SCAN+rVV10": {"highest_filled": -5.5, "lowest_empty": -3.01}, "HSE06-D3(BJ)": {"highest_filled": -5.82, "lowest_empty": -2.79}}, "dipole_e_Å": 0.13}, {"state": "the arriving gas", "is": "a molecule of NH₂", "stiff_vibrations_per_cm": [1534, 3362, 3455], "bonded_neighbours_Å": {"N145": "H147 1.03, H146 1.03"}, "loewdin_charges_e": {"N145": -0.52, "mean of all atoms": 0.04}, "moments_muB": {"molecule": 1.0, "N145": 0.9}, "homo_lumo_gap_eV": {"r²SCAN+rVV10": 3.94, "HSE06-D3(BJ)": 5.17}}, {"state": "the adsorbed complex", "is": "a minimum off the path, the lowest that was found with the gas whole, which may lie at another site", "energy_eV": -1.88, "lengths_Å": {"N145–Si12": 1.86, "N145–Si11": 1.87}, "stiff_vibrations_per_cm": [1549, 2291, 2292, 3340, 3411], "bonded_neighbours_Å": {"Si11": "H143 1.47, C23 1.83, C27 1.83, N145 1.87", "Si12": "H144 1.47, C28 1.83, C24 1.83, N145 1.86", "N145": "H146 1.02, H147 1.02, Si12 1.86, Si11 1.87"}, "loewdin_charges_e": {"Si11": 1.04, "Si12": 1.04, "N145": -0.74, "mean of all atoms": 0.04}, "moments_muB": {"cell": 1.0}, "gap_eV": {"r²SCAN+rVV10": 0.12, "HSE06-D3(BJ)": 0.24}, "dipole_e_Å": 0.54, "other_bonds_since_the_reactants": "Si11–N145 and Si12–N145 formed, and Si11–Si12 parted"}, {"state": "the path's start", "is": "a minimum", "energy_eV": -0.13, "lengths_Å": {"N145–H143": 2.39, "Si11–H143": 1.49}}, {"state": "the saddle", "is": "a saddle", "energy_eV": -0.09, "lengths_Å": {"N145–H143": 1.71, "Si11–H143": 1.54}, "angles_deg": {"Si11–H143–N145": 161}, "imaginary_wavenumber_per_cm": 277, "stiff_vibrations_per_cm": [1520, 1548, 2209, 3359, 3450], "bonded_neighbours_Å": {"Si11": "H143 1.54, C23 1.89, C27 1.89, Si12 2.38", "H143": "Si11 1.54", "N145": "H147 1.03, H146 1.03"}, "loewdin_charges_e": {"Si11": 0.65, "H143": -0.03, "N145": -0.58, "mean of all atoms": 0.04}, "moments_muB": {"cell": 1.0, "N145": 0.71, "Si11": 0.11}, "gap_eV": {"r²SCAN+rVV10": 2.03, "HSE06-D3(BJ)": 2.67}, "dipole_e_Å": 0.02}, {"state": "the path's end", "is": "a minimum", "energy_eV": -1.21, "lengths_Å": {"N145–H143": 1.02, "Si11–H143": 2.91}, "stiff_vibrations_per_cm": [1660, 1662, 2212, 3438, 3549, 3580], "bonded_neighbours_Å": {"Si11": "C23 1.89, C27 1.89, Si12 2.39", "H143": "N145 1.02", "N145": "H147 1.01, H146 1.01, H143 1.02"}, "loewdin_charges_e": {"Si11": 0.49, "H143": 0.29, "N145": -0.8, "mean of all atoms": 0.04}, "moments_muB": {"cell": 1.0, "Si11": 0.54}, "gap_eV": {"r²SCAN+rVV10": 1.56, "HSE06-D3(BJ)": 1.97}, "dipole_e_Å": -0.08}, {"state": "the surface after the step", "is": "a minimum", "stiff_vibrations_per_cm": [2207], "bonded_neighbours_Å": {"Si11": "C27 1.89, C23 1.89, Si12 2.39"}, "loewdin_charges_e": {"Si11": 0.49, "mean of all atoms": 0.04}, "moments_muB": {"cell": 1.0, "Si11": 0.58}, "gap_eV": {"r²SCAN+rVV10": 1.61, "HSE06-D3(BJ)": 2.01}, "band_edges_from_the_vacuum_eV": {"r²SCAN+rVV10": {"highest_filled": -5.08, "lowest_empty": -3.47}, "HSE06-D3(BJ)": {"highest_filled": -5.32, "lowest_empty": -3.31}}, "dipole_e_Å": 0.11}, {"state": "the leaving gas", "is": "a molecule of NH₃", "lengths_Å": {"N145–H143": 1.01}, "stiff_vibrations_per_cm": [1669, 1670, 3476, 3593, 3594], "bonded_neighbours_Å": {"H143": "N145 1.01", "N145": "H143 1.01, H146 1.01, H147 1.01"}, "loewdin_charges_e": {"H143": 0.33, "N145": -0.82, "mean of all atoms": 0.04}, "homo_lumo_gap_eV": {"r²SCAN+rVV10": 6.23, "HSE06-D3(BJ)": 6.76}}]}, "structures": {"about": "Positions in Å of the reacting groups and the atoms that hold them, with the vacuum along +z. The slab is periodic in its plane, so two bonded atoms may be printed a cell apart. The minima and saddles are r²SCAN+rVV10's.", "the path's start": "Si11 6.50 6.15 13.79; Si12 8.89 6.16 13.79; C23 6.18 4.61 12.76; C27 6.18 7.70 12.76; H143 5.79 6.16 15.09; N145 5.30 7.07 17.25; H146 4.68 6.26 17.34; H147 4.68 7.78 16.84", "the saddle": "Si11 6.51 6.16 13.79; Si12 8.89 6.16 13.79; C23 6.17 4.61 12.76; C27 6.17 7.70 12.76; H143 5.89 6.20 15.20; N145 5.69 6.51 16.86; H146 5.09 5.69 16.99; H147 5.02 7.27 16.70", "the path's end": "Si11 6.50 6.15 13.78; Si12 8.89 6.16 13.79; C23 6.17 4.61 12.75; C27 6.17 7.71 12.76; H143 5.67 6.64 16.53; N145 5.32 6.99 17.42; H146 4.73 6.25 17.80; H147 4.71 7.76 17.19"}, "notes_on_the_results": {"doubts": ["The path's start lies 1.76 eV above the adsorbed complex. No path up to it was converged, so a higher saddle may lie there. Or a much easier way may start from that complex.", "In the adsorbed complex the surface's own atoms have moments of 0.8 μB in all, where they had almost none. So an electron has already passed, or a bond has opened, and any value that counts from that state isn't from the unreacted gas.", "By the adsorbed complex, Si11–Si12 parted too. The equation doesn't show that, and the energies include it."]}, "run_times": ["relaxations with the learned potential PET-MAD and D3(BJ) (144 atoms): 103 s on 8 vCPUs (AMD EPYC).", "search for the step's paths with the learned potential PET-MAD and D3(BJ) (147 atoms): 1,807 s on 16 vCPUs (AMD EPYC).", "r²SCAN+rVV10 relaxation in our DFT code, with the learned potential PET-MAD choosing the steps, 3 runs (143 to 147 atoms): 52 to 458 s each on 16 vCPUs (AMD EPYC, Intel Xeon).", "r²SCAN+rVV10 single point in our DFT code, with a search for lower electronic states, 6 runs (143 to 147 atoms): 103 to 288 s each on 16 vCPUs (AMD EPYC, Intel Xeon).", "r²SCAN+rVV10 relaxation of a molecule in our DFT code, with the learned potential PET-MAD choosing the steps, 2 runs (3 to 4 atoms): 43 to 79 s each on 8 vCPUs (Intel Xeon).", "r²SCAN+rVV10 single point of a molecule in our DFT code, with a search for lower electronic states, 2 runs (3 to 4 atoms): 17 to 37 s each on 8 vCPUs (AMD EPYC 9755, Intel Xeon).", "r²SCAN+rVV10 search for saddles and their ends in our DFT code, with the learned potential PET-MAD choosing the steps (147 atoms): 4,464 s on 16 vCPUs (Intel Xeon).", "rev-vdW-DF2 single point of a molecule in our DFT code, with a search for lower electronic states, 2 runs (3 to 4 atoms): 11 to 15 s each on 8 vCPUs (AMD EPYC, AMD EPYC 9755).", "RPBE single point of a molecule in our DFT code, with a search for lower electronic states, 2 runs (3 to 4 atoms): 6 to 31 s each on 8 vCPUs (AMD EPYC 9755, Intel Xeon).", "HSE06-D3(BJ) single point of a molecule in our DFT code, with a search for lower electronic states, 2 runs (3 to 4 atoms): 11 to 20 s each on 8 vCPUs (AMD EPYC 9755, Intel Xeon).", "rev-vdW-DF2 single point in our DFT code, with a search for lower electronic states (144 atoms): 55 s on 16 vCPUs (AMD EPYC).", "RPBE single point in our DFT code, with a search for lower electronic states (144 atoms): 46 s on 16 vCPUs (AMD EPYC).", "HSE06-D3(BJ) single point in our DFT code, with a search for lower electronic states (144 atoms): 21 s on one H200.", "rev-vdW-DF2 single points on 4 structures in our DFT code, with a search for lower electronic states (147 atoms): 640 s on 16 vCPUs (Intel Xeon).", "RPBE single points on 4 structures in our DFT code, with a search for lower electronic states (147 atoms): 477 s on 16 vCPUs (Intel Xeon 6975P-C).", "HSE06-D3(BJ) single points on 4 structures in our DFT code, with a search for lower electronic states (147 atoms): 83 s on one H100.", "r²SCAN+rVV10 force constants by finite differences in our DFT code, 5 runs (143 to 147 atoms): 442 to 3,128 s each on 16 vCPUs (AMD EPYC, Intel Xeon, Intel Xeon 6975P-C).", "r²SCAN+rVV10 force constants by finite differences in our DFT code, 2 runs (3 to 4 atoms): 73 to 87 s each on 8 vCPUs (AMD EPYC, AMD EPYC 9755)."]}